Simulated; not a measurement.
{"formula": "AgGaSe2", "space_group": "I-42d", "property": "point defect", "of": {"defect": "Ag on Ga's site"}, "method": {"name": "HSE06 supercell at one k-point, with the atoms held where r²SCAN left them after a search in PBEsol, and corrected for its size", "program": "VASP 6.6.1, with our DFT code for the band gap and the permittivities, and pydefect 0.10.1 for the correction", "known_error": "This sort of defect wasn't checked systematically, but donors' levels deeper than 0.1 eV were 0.3 eV from measured ones on average, and anion vacancies' 0.5 eV."}, "notes": ["Where Ag has a partly filled d or f shell, its levels are less sure, since its structures and spins are r²SCAN's, and a hybrid too can misplace such a shell.", "Each charge's spin was chosen in PBEsol, at a k-point that splits degenerate levels, so a higher one may be the true one. Only the nearest neighbours are listed, so longer bonds may be left out.", "The remaining notes are on the crystal's structure and ground state.", "r²SCAN puts Cu's and Ag's filled d levels too high, so such a compound's gap is typically 0.6 to 1.1 eV too narrow, and can close."], "structure": {"cell": {"a": 6.016, "c": 10.995}, "sites": [["Ag", "4a", 0, 0, 0], ["Ga", "4b", 0, 0, 0.5], ["Se", "8d", 0.2823, 0.25, 0.125]], "relaxed_in": "r²SCAN", "starting_structure": "a measured one from the Crystallography Open Database"}, "values": {"host_band_gap_eV": 1.4, "stable_charges": [0, -1, -2], "transition_levels": [{"charges": "0/-1", "above_valence_band_eV": 0.45, "below_conduction_band_eV": 0.95}, {"charges": "-1/-2", "above_valence_band_eV": 0.9, "below_conduction_band_eV": 0.5}]}, "ground_state": {"method": "r²SCAN", "program": "our DFT code", "energy_above_hull_meV_per_atom": 0, "magnetic_order": "none"}, "notes_on_the_results": {"notes": ["Charges from +2 to −4 were calculated, in a supercell of 48 atoms whose images lie 11.0 Å apart. There, at one mean-value k-point, away from Γ, VASP relaxed 20 defect structures with PBEsol, and then, with r²SCAN, the best at each charge that the defect held. A relaxation stops, often at its first step in the second functional, once it is predicted to gain under 4 meV more in the first or 8 meV in the second, and that gain is counted. One that runs out of steps may have up to 50 meV left. The size correction (after Kumagai and Oba) uses a static permittivity of 10.6.", "VASP then ran HSE06 on four of the defect's structures and on the perfect cell, with the atoms held. Those are the states that were stable in r²SCAN or might become so, and the hybrid hasn't tested any other charge. The valence-band top is the perfect cell's highest level, moved by r²SCAN's step from its k-point to the true top, and the gap of 1.4 eV is HSE06's by our DFT code.", "As the Fermi level rises through the gap, the defect's charge goes from 0 to −1, then −2. (0/−1) lies 0.45 eV above the valence-band top and 0.95 eV below the conduction-band bottom. (−1/−2) lies 0.90 eV above the valence-band top and 0.50 eV below the conduction-band bottom. No positive state was found to be stable in the gap (though the crossing (+1/0) lies only 0.05 eV inside the valence band).", "Counting from the valence-band top, the study from r²SCAN's energies, in the same gap, has (0/−1) at 0.62 eV; (−1/−2) at 1.05 eV. Not all of that study's levels are settled.", "At a charge of −2, it has 4 Se at 2.59 Å, where Ga had 4 Se at 2.42 Å. At a charge of −1, with one unpaired electron and 53% of the atoms' spin on three Se and one Ag, it has 4 Se at 2.56 to 2.60 Å, where Ga had 4 Se at 2.42 Å. At a charge of 0, with two unpaired electrons and 54% of the atoms' spin on four Se and one Ag, it has 4 Se at 2.56 to 2.59 Å, where Ga had 4 Se at 2.42 Å."]}, "run_times": {"this_property": ["Our DFT code, r²SCAN single point (8 atoms, 75 k-points): 5 s on 4 vCPUs (Intel Xeon 6975P-C).", "Our DFT code, HSE06 single point with band energies (8 atoms, 75 k-points, bands at 2 k-points): 47 s on 16 vCPUs (AMD EPYC).", "Our DFT code, r²SCAN single point with band energies (8 atoms, 5×5×5 k-mesh, bands at 4 k-points): 12 s on 4 vCPUs (AMD EPYC).", "Our DFT code, r²SCAN DFPT Γ-point phonons, permittivity and Born charges with their ground state (8 atoms, 5×5×5 k-mesh, 5×5×5 k-mesh for the density and further k-points of its own for the field's response): 45 s on 16 vCPUs (AMD EPYC).", "pydefect, finite-size charge corrections, 29 runs: 1 to 4 s each on 4 vCPUs, summing to 65 s.", "Its runs, timed or not, include those on the perfect crystal, and the semilocal search for the defect's structures."]}}